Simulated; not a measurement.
{"series": "Ions by the loss of Cl from SiCl2BrX, in the gas", "what_changes": "the ligand X", "about": "These values are gathered from the members' own records, and the series may have further members that aren't given here. A pair of members is compared in the methods that have both. The methods disagree on it if two put it in opposite orders, each by more than any stated margin, and it's otherwise too close to tell if one is within that margin. Signs are counted likewise. A percentage is null where the mean size is within the margin. Agreement between methods doesn't show that they're right.", "quantities": [{"quantity": "the threshold at 0 K of dissociative attachment, with the electron on what is lost, in eV", "methods_and_checks": ["A threshold is the least energy that an electron has to bring for the parts at rest, with no barrier or resonance calculated, and a negative one means that the step gives out energy. Single points in PySCF, in a triple-zeta basis with diffuse functions (quadruple zeta for CCSD(T)), on ωB97X-D3(BJ) structures, with a shared spin–orbit shift and, unless the value is vertical, zero-point energy. A member may never have been made. Each ion has the lowest form that any start reached. Other isomers weren't searched for, and may lie lower. Thresholds of attachment aren't checked against measurements."], "members": [{"member": "e⁻ + SiHCl2Br → SiHClBr + Cl⁻ (X = H)", "ωB97M-V": 1.15, "PBE0-D3(BJ)": 1.04, "r²SCAN-D4": 0.97, "B2GP-PLYP-D3(BJ)": 1.09, "CCSD(T)": 1.15}, {"member": "e⁻ + SiFCl2Br → SiFClBr + Cl⁻ (X = F)", "ωB97M-V": 1.22, "PBE0-D3(BJ)": 1.1, "r²SCAN-D4": 1.04, "B2GP-PLYP-D3(BJ)": 1.15, "CCSD(T)": 1.23}, {"member": "e⁻ + SiCl2BrI → SiClBrI + Cl⁻ (X = I)", "ωB97M-V": 0.96, "PBE0-D3(BJ)": 0.84, "r²SCAN-D4": 0.77, "B2GP-PLYP-D3(BJ)": 0.89, "CCSD(T)": 0.95}], "agreement": {"margin": 0.05, "all methods": {"on_each_member's_sign": {"agree": 3, "disagree": 0}, "on_each_pair's_order": {"agree": 3, "disagree": 0}}, "PBE0-D3(BJ) against ωB97M-V": {"on_each_member's_sign": {"agree": 3, "disagree": 0}, "on_each_pair's_order": {"agree": 3, "disagree": 0}, "mean_difference": -0.117, "mean_absolute_difference_as_percent_of_the_mean_size": 10.5, "mean_absolute_difference_in_changes_between_members_as_percent_of_their_mean_size": 3.8}, "r²SCAN-D4 against ωB97M-V": {"on_each_member's_sign": {"agree": 3, "disagree": 0}, "on_each_pair's_order": {"agree": 3, "disagree": 0}, "mean_difference": -0.183, "mean_absolute_difference_as_percent_of_the_mean_size": 16.5, "mean_absolute_difference_in_changes_between_members_as_percent_of_their_mean_size": 3.8}, "B2GP-PLYP-D3(BJ) against ωB97M-V": {"on_each_member's_sign": {"agree": 3, "disagree": 0}, "on_each_pair's_order": {"agree": 3, "disagree": 0}, "mean_difference": -0.0667, "mean_absolute_difference_as_percent_of_the_mean_size": 6.0, "mean_absolute_difference_in_changes_between_members_as_percent_of_their_mean_size": 3.8}, "CCSD(T) against ωB97M-V": {"on_each_member's_sign": {"agree": 3, "disagree": 0}, "on_each_pair's_order": {"agree": 3, "disagree": 0}, "mean_difference": 0.0, "mean_absolute_difference_as_percent_of_the_mean_size": 0.6, "mean_absolute_difference_in_changes_between_members_as_percent_of_their_mean_size": 7.7}}}, {"quantity": "the threshold at 0 K of dissociative ionisation, in eV", "methods_and_checks": ["A threshold is the least energy that an electron has to bring for the parts at rest, with no barrier or resonance calculated, and a negative one means that the step gives out energy. Single points in PySCF, in a triple-zeta basis with diffuse functions (quadruple zeta for CCSD(T)), on ωB97X-D3(BJ) structures, with a shared spin–orbit shift and, unless the value is vertical, zero-point energy. A member may never have been made. Each ion has the lowest form that any start reached. Other isomers weren't searched for, and may lie lower. The check that follows covers only the members that are marked as within it. On 16 measured thresholds of dissociative ionisation (of halomethanes, three hydrides and three carbonyls), ωB97M-V is off by a mean of 0.25 eV (2.1%), which passes the limit of 3% that was set beforehand, as do its trends."], "members": [{"member": "e⁻ + SiHCl2Br → SiHClBr⁺ + Cl + 2 e⁻ (X = H)", "ωB97M-V": 12.34, "PBE0-D3(BJ)": 12.36, "r²SCAN-D4": 12.38, "B2GP-PLYP-D3(BJ)": 12.27, "CCSD(T)": 12.36}, {"member": "e⁻ + SiFCl2Br → SiFClBr⁺ + Cl + 2 e⁻ (X = F)", "ωB97M-V": 12.74, "PBE0-D3(BJ)": 12.75, "r²SCAN-D4": 12.77, "B2GP-PLYP-D3(BJ)": 12.66, "CCSD(T)": 12.75}, {"member": "e⁻ + SiCl2BrI → SiClBrI⁺ + Cl + 2 e⁻ (X = I)", "ωB97M-V": 12.02, "PBE0-D3(BJ)": 11.97, "r²SCAN-D4": 11.97, "B2GP-PLYP-D3(BJ)": 11.89, "CCSD(T)": 11.97}], "agreement": {"margin": 0.05, "all methods": {"on_each_member's_sign": {"agree": 3, "disagree": 0}, "on_each_pair's_order": {"agree": 3, "disagree": 0}}, "PBE0-D3(BJ) against ωB97M-V": {"on_each_member's_sign": {"agree": 3, "disagree": 0}, "on_each_pair's_order": {"agree": 3, "disagree": 0}, "mean_difference": -0.00667, "mean_absolute_difference_as_percent_of_the_mean_size": 0.2, "mean_absolute_difference_in_changes_between_members_as_percent_of_their_mean_size": 9.7}, "r²SCAN-D4 against ωB97M-V": {"on_each_member's_sign": {"agree": 3, "disagree": 0}, "on_each_pair's_order": {"agree": 3, "disagree": 0}, "mean_difference": 0.00667, "mean_absolute_difference_as_percent_of_the_mean_size": 0.3, "mean_absolute_difference_in_changes_between_members_as_percent_of_their_mean_size": 12.5}, "B2GP-PLYP-D3(BJ) against ωB97M-V": {"on_each_member's_sign": {"agree": 3, "disagree": 0}, "on_each_pair's_order": {"agree": 3, "disagree": 0}, "mean_difference": -0.0933, "mean_absolute_difference_as_percent_of_the_mean_size": 0.8, "mean_absolute_difference_in_changes_between_members_as_percent_of_their_mean_size": 8.3}, "CCSD(T) against ωB97M-V": {"on_each_member's_sign": {"agree": 3, "disagree": 0}, "on_each_pair's_order": {"agree": 3, "disagree": 0}, "mean_difference": -0.00667, "mean_absolute_difference_as_percent_of_the_mean_size": 0.2, "mean_absolute_difference_in_changes_between_members_as_percent_of_their_mean_size": 9.7}}}, {"quantity": "the threshold at 0 K of dissociative attachment, with the electron on what remains, in eV", "methods_and_checks": ["A threshold is the least energy that an electron has to bring for the parts at rest, with no barrier or resonance calculated, and a negative one means that the step gives out energy. Single points in PySCF, in a triple-zeta basis with diffuse functions (quadruple zeta for CCSD(T)), on ωB97X-D3(BJ) structures, with a shared spin–orbit shift and, unless the value is vertical, zero-point energy. A member may never have been made. Each ion has the lowest form that any start reached. Other isomers weren't searched for, and may lie lower. Thresholds of attachment aren't checked against measurements."], "members": [{"member": "e⁻ + SiHCl2Br → SiHClBr⁻ + Cl (X = H)", "ωB97M-V": 2.19, "PBE0-D3(BJ)": 2.22, "r²SCAN-D4": 2.3, "B2GP-PLYP-D3(BJ)": 2.23, "CCSD(T)": 2.2}, {"member": "e⁻ + SiFCl2Br → SiFClBr⁻ + Cl (X = F)", "ωB97M-V": 1.8, "PBE0-D3(BJ)": 1.85, "r²SCAN-D4": 1.95, "B2GP-PLYP-D3(BJ)": 1.85, "CCSD(T)": 1.87}, {"member": "e⁻ + SiCl2BrI → SiClBrI⁻ + Cl (X = I)", "ωB97M-V": 1.33, "PBE0-D3(BJ)": 1.37, "r²SCAN-D4": 1.43, "B2GP-PLYP-D3(BJ)": 1.36, "CCSD(T)": 1.35}], "agreement": {"margin": 0.05, "all methods": {"on_each_member's_sign": {"agree": 3, "disagree": 0}, "on_each_pair's_order": {"agree": 3, "disagree": 0}}, "PBE0-D3(BJ) against ωB97M-V": {"on_each_member's_sign": {"agree": 3, "disagree": 0}, "on_each_pair's_order": {"agree": 3, "disagree": 0}, "mean_difference": 0.04, "mean_absolute_difference_as_percent_of_the_mean_size": 2.3, "mean_absolute_difference_in_changes_between_members_as_percent_of_their_mean_size": 2.3}, "r²SCAN-D4 against ωB97M-V": {"on_each_member's_sign": {"agree": 3, "disagree": 0}, "on_each_pair's_order": {"agree": 3, "disagree": 0}, "mean_difference": 0.12, "mean_absolute_difference_as_percent_of_the_mean_size": 6.8, "mean_absolute_difference_in_changes_between_members_as_percent_of_their_mean_size": 5.8}, "B2GP-PLYP-D3(BJ) against ωB97M-V": {"on_each_member's_sign": {"agree": 3, "disagree": 0}, "on_each_pair's_order": {"agree": 3, "disagree": 0}, "mean_difference": 0.04, "mean_absolute_difference_as_percent_of_the_mean_size": 2.3, "mean_absolute_difference_in_changes_between_members_as_percent_of_their_mean_size": 2.3}, "CCSD(T) against ωB97M-V": {"on_each_member's_sign": {"agree": 3, "disagree": 0}, "on_each_pair's_order": {"agree": 3, "disagree": 0}, "mean_difference": 0.0333, "mean_absolute_difference_as_percent_of_the_mean_size": 1.9, "mean_absolute_difference_in_changes_between_members_as_percent_of_their_mean_size": 7.0}}}]}